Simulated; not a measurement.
{"formula": "LaVO4", "space_group": "I4_1/amd", "property": "relaxed structure and formation energy", "method": {"name": "r²SCAN", "program": "dft", "known_error": "On oxides and halides in our tests, it missed measured formation enthalpies by 0.07 eV per atom and volumes by 1% on average. Its competing phases and elements may have used one too. Put on one zero, their energies agreed within 0.13 meV per atom in nine of ten, but about one magnetic run in fifty ended in another state."}, "notes": ["A learned potential took the relaxation's first steps, and DFT finished it. No distortion of lower symmetry was looked for, except any that an order of spins or orbitals brings, so the crystal may be unstable against one.", "The hull is built from a list of measured and predicted phases of these elements, in the same method. Most of those were relaxed by a learned potential and then loosely by DFT, which in a few left the potential's cell as it was.", "In our tests the cohesive energies of 22 transition metals missed by 0.4 eV per atom on average, and a compound carries its elements' errors in proportion.", "The formation energy is relative to double hcp La, bcc V and O₂ molecules.", "In our tests on thirteen oxides of pentavalent V, the gap in r²SCAN was from 13% narrower than the measured one to 30% wider, and more often wider."], "values": {"formation_energy_eV_per_atom": -3.287, "energy_above_hull_meV_per_atom": 0, "cohesive_energy_eV_per_atom": 6.61, "band_gap_eV": 3.45, "gap_is_direct": false, "least_direct_gap_eV": 3.47, "density_g_per_cm3": 4.62, "volume_Å3_per_atom": 15.2, "magnetic_order": "none", "dimensions_of_bonding": 3, "is_polar": false, "nearest_neighbours_Å": {"V–O": 1.71, "La–O": 2.47}, "neighbours": {"La": "8 O (4 at 2.47 and 4 at 2.55 Å) [distorted LaO₈ triangular dodecahedron]", "V": "4 O at 1.71 Å [VO₄ tetrahedron, angles 101 to 114°]", "O": "1 V at 1.71 Å and 2 La at 2.47 and 2.55 Å"}, "shortest_distances_of_other_pairs_Å": {"La–V": 3.27}, "lowest_mixture_of_other_formulas": [{"formula": "LaV3O9", "space_group": "P2_1/m", "share_of_atoms": 0.523, "formation_energy_eV_per_atom": -2.836, "structure_is_from": "the Materials Project"}, {"formula": "La11V4O26", "space_group": "P-1", "share_of_atoms": 0.471, "formation_energy_eV_per_atom": -3.462, "structure_is_from": "the Materials Project"}, {"formula": "O2", "space_group": "C2/m", "share_of_atoms": 0.006, "formation_energy_eV_per_atom": -0.028, "structure_is_from": "the Materials Project"}], "energy_above_that_mixture_meV_per_atom": -172}, "measured": ["Measured on LaVO4 (monoclinic monazite, P21/c): band gap 3.4 eV (powder, 300 K, diffuse reflectance).", "Measured on LaVO4 (P21/c): optical gap 3.4 eV (roughly, from a Tauc plot that assumes an indirect gap, at room temperature, by diffuse reflectance, on a polycrystal).", "Measured on LaVO4 (P21/c): volume 13.90 Å³/atom (293 K, diffraction).", "Measured on LaVO4 (P21/c): volume 13.91 Å³/atom (diffraction)."], "structure": {"origin_choice": 2, "cell": {"a": 7.468, "c": 6.543}, "sites": [["La", "4a", 0, 0.75, 0.125], ["V", "4b", 0, 0.25, 0.375], ["O", "16h", 0, 0.0731, 0.2088]], "relaxed_in": "r²SCAN", "before_relaxation": {"source": "a calculated one from the Materials Project", "space_group": "I4_1/amd", "origin_choice": 2, "cell": {"a": 7.462, "c": 6.552}, "sites": [["La", "4a", 0, 0.75, 0.125], ["V", "4b", 0, 0.25, 0.375], ["O", "16h", 0, 0.0723, 0.2077]]}}, "notes_on_the_results": {"notes": ["Through its 8 O, La shares edges with 4 La and 2 V, and corners with 4 V. Through its 4 O, V shares edges with 2 La, and corners with 4 La.", "Another structure of this formula, a measured one (COD 2300278) in space group P2_1/c, lies 10 meV per atom above the crystal.", "The relaxed crystal is itself among the listed phases, one from the Materials Project, and the Materials Project or the COD lists a sample in its space group.", "No moments survive from a start with parallel spins.", "The band gap is indirect, from the zone-boundary point k = (0.5, 0, 0.5) to Γ. The least direct gap lies at Γ. Here k is in the reciprocal axes of the conventional cell."]}, "run_times": {"relaxation_and_ground_state": ["r²SCAN single point, 2 runs (12 atoms): 4 s (6×6×6 k-mesh) and 5 s (45 k-points, spin-polarised) on 4 vCPUs (AMD EPYC).", "r²SCAN relaxation (12 atoms, 45 k-points, 6 steps): 5 s on 4 vCPUs (AMD EPYC).", "r²SCAN single point with band energies, 2 runs (12 atoms, 45 k-points): 5 s (bands at 22 k-points) and 7 s (bands at 60 k-points) on 4 vCPUs (AMD EPYC).", "Together these used 1.7 vCPU-minutes."]}}